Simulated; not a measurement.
{"formula": "SrCrU2N5", "space_group": "Immm", "property": "band gap", "method": {"name": "HSE06, without phonons or spin–orbit coupling", "program": "dft", "known_error": "We have no test on such magnets, and in our tests on four magnetic dioxides of actinides HSE06 missed the measured gap by 0.3 eV on average."}, "notes": ["Whether the gap is direct is judged in the zone of the magnetic cell, which is twice as large as the crystal's primitive cell and folds its bands.", "Spin–orbit coupling, which is left out, splits the 5f bands of uranium, and may change this gap markedly.", "HSE06 can open a false gap in a magnetic chalcogenide, pnictide or intermetallic compound of V, Cr, Fe, Co or Ni that is really a metal, or make a real gap far too wide: in one of our tests three times the measured one.", "HSE06 with spin–orbit coupling isn't set up here for magnets.", "The remaining notes are on the crystal's structure and ground state.", "A partly filled 5f shell has several states in r²SCAN, and a calculation can end in one that is up to 0.1 eV per atom above the lowest, with another gap and another ranking of the magnetic orders. In our tests against measurement, r²SCAN bound U₂N₃ too strongly, by 0.12 to 0.15 eV per atom, though it had UN's formation energy right.", "The ground state's moments on uranium are the spins alone, without the orbital moments that spin–orbit coupling brings. The real moments on uranium, and their order, may be quite different, or they may vanish.", "r²SCAN puts the filled 5f levels of uranium too high and the empty ones too low, so the real gap may be much wider than r²SCAN's.", "r²SCAN can choose the wrong magnetic order, or give one to a crystal that really has none."], "caution": "The crystal's structure or ground state is in some doubt; see the notes after the results.", "values": {"band_gap_eV": 1.43, "gap_type": "indirect", "least_direct_gap_eV": 1.69, "band_gap_with_spin_orbit_eV": null}, "structure": {"cell": {"a": 3.817, "b": 5.757, "c": 10.999}, "sites": [["Sr", "2a", 0, 0, 0], ["Cr", "2c", 0.5, 0.5, 0], ["U", "4j", 0.5, 0, 0.296], ["N", "2d", 0.5, 0, 0.5], ["N", "8l", 0, 0.2347, 0.3516]], "relaxed_in": "r²SCAN", "starting_structure": "a calculated one, made by putting other elements into a structure from the Materials Project or the Crystallography Open Database and relaxing it with the learned potential PET-OMat"}, "ground_state": {"method": "r²SCAN", "program": "dft", "energy_above_hull_meV_per_atom": 28, "band_gap_eV": 0.19, "band_gap_with_spin_orbit_eV": 0.0, "magnetic_order": "antiferromagnetic"}, "notes_on_the_results": {"notes": ["The remaining notes are on the crystal's structure and ground state.", "In its magnetic order, a distortion shifts atoms by up to 0.03 Å, which is averaged out in the structure that is given."]}, "run_times": {"this_property": ["HSE06 single point with band energies, 3 runs (18 atoms, 36 k-points, spin-polarised): from 6.3 min to 15 min (both of those: bands at 7 k-points) on 16 vCPUs (Intel Xeon), summing to 29 min.", "PBEsol+U single point, 2 runs (18 atoms, 18 k-points, spin-polarised): 24 to 64 s each on 4 vCPUs (Intel Xeon).", "PBEsol+U search for the lowest filling of the orbitals (18 atoms, 18 k-points, spin-polarised, light settings): 5.2 min on 4 vCPUs (Intel Xeon).", "Together these used 8.2 vCPU-hours."]}}